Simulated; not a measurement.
{"formula": "LiPaVO5", "space_group": "C2/c", "property": "magnetic ground state among collinear orders", "method": {"name": "r²SCAN", "program": "dft", "known_error": "On insulators without a U in our tests, it told rightly whether a magnet has a net moment or is an antiferromagnet in 124 of 135, missed measured ordered moments by 0.4 μB on average, and gave an order to 9 of 22 that really have none. Its competing phases and elements may have used any of our builds. Put on one zero, their energies agreed within 0.13 meV per atom in nine of ten, but about one magnetic run in fifty ended in another state."}, "notes": ["The moments are spins alone, and a site's is that within a sphere whose radius is about 0.4 of its atom's shortest bond.", "The values with spin–orbit coupling rest on a further run, with no atom moved and the spins started along c. All the others leave it out.", "Few compounds of Pa have been made, so a missing competing phase is likelier than usual."], "caution": "Some of these results are doubtful; see the notes after them.", "values": {"magnetic_order": "ferromagnetic", "kind_of_order_is_decided_in_this_method": true, "net_moment_μB_per_formula_unit": 1.0, "magnetisation_T": 0.096, "site_moments_μB": {"Pa": 0.07, "V": 0.67}, "with_spin_orbit": {"sizes_of_spin_moments_μB": {"V": 0.67}, "net_spin_moment_μB_per_formula_unit": 0.99}, "without_it_on_the_same_k_points": {"sizes_of_spin_moments_μB": {"V": 0.67}, "net_spin_moment_μB_per_formula_unit": 1.0}, "list_of_orders": [{"order": "parallel spins", "energy_meV_per_magnetic_atom": 0}, {"order": "spins opposed in half of the V–V pairs at 4.44 Å and half at 4.64 Å", "energy_meV_per_magnetic_atom": 2.2}, {"order": "spins opposed in half of the V–V pairs at 4.44 Å and all at 4.64 Å", "energy_meV_per_magnetic_atom": 2.8}, {"order": "spins opposed in none of the V–V pairs at 4.44 Å and half at 4.64 Å", "energy_meV_per_magnetic_atom": 3.0}, {"order": "spins opposed in all of the V–V pairs at 4.44 Å and all at 4.64 Å", "energy_meV_per_magnetic_atom": 4.2}]}, "structure": {"cell": {"a": 8.289, "b": 8.486, "c": 8.085, "beta": 121.85}, "sites": [["Li", "4e", 0, 0.3184, 0.25], ["Pa", "4a", 0, 0, 0], ["V", "4e", 0, 0.6338, 0.25], ["O", "4e", 0, 0.0887, 0.25], ["O", "8f", 0.0034, 0.2489, 0.9321], ["O", "8f", 0.1891, 0.4934, 0.3345]], "relaxed_in": "r²SCAN", "starting_structure": "a calculated one from the Alexandria database"}, "ground_state": {"method": "r²SCAN", "program": "dft", "energy_above_hull_meV_per_atom": 118}, "notes_on_the_results": {"notes": ["By their coarse meshes of k-points, the list's energies can be several meV off.", "This is the lowest state found from 12 collinear starts. The list's distances and energies, per V, are from rougher runs with fewer k-points, on the structure relaxed from parallel spins. With the full k-points, and relaxed only where that promised a gain, the best other state lies 2.2 meV per V higher. The list leaves out further states, from +3.4 up.", "Without a U, the gap in r²SCAN of a compound with moments on an open d shell can be several times too narrow."]}}